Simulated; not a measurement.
{"formula": "CaTiO3", "space_group": "Cmcm", "property": "surface energy and band edges", "of": {"face": "(0 1 0)", "terminations": ["Ca2O2, with O at 1.60 Å beneath it as cut", "O, with Ti2O2 at 0.32 Å beneath it as cut"]}, "method": {"name": "r²SCAN on a slab, with HSE06 for the band edges that are marked so", "program": "dft", "known_error": "In our tests on ten faces, ionisation energies were on average 0.4 eV off in HSE06 and 0.8 in r²SCAN, and up to 1.1 and 1.7 too low (MgO), and seven faces' affinities 0.3 and 0.4 eV off on average, and up to 0.9 and 1.2; the surface energy is untested."}, "notes": ["The band edges are the crystal's own, and leave out the face's states in the gap, which either side may hold.", "The cut breaks 20.6 Ca–O (2.33 to 2.88 Å) and 6.9 Ti–O (1.95 Å) bonds per nm², besides 3.4 Ca–O (3.05 Å) contacts, for the two new faces together.", "The slab's two sides differ, so its energy and stress are their means, and any pair of numbers is in the order of the terminations.", "The slab is bare and stoichiometric. A learned potential (PET-OMat) chose its cut and starting positions, from which r²SCAN relaxed it, with its middle held. A reconstruction may have been missed.", "The remaining notes are on the crystal's structure and ground state.", "A real form can lie above another if it is made at high pressure or temperature. DFT can also misrank two forms, as r²SCAN puts rutile above anatase, and hcp Co above bcc.", "The gap in r²SCAN is typically 20 to 30% too narrow, by our tests."], "caution": "Some of these results are doubtful; see the notes after them.", "structure": {"cell": {"a": 7.599, "b": 7.675, "c": 7.668}, "sites": [["Ca", "4c", 0, 0.0097, 0.25], ["Ca", "4c", 0, 0.5148, 0.25], ["Ti", "8d", 0.25, 0.25, 0], ["O", "8e", 0.2052, 0, 0], ["O", "8f", 0, 0.2919, 0.0438], ["O", "8g", 0.2048, 0.745, 0.25]], "relaxed_in": "r²SCAN", "starting_structure": "a calculated one from the Materials Project", "slab": {"atoms": 100, "thickness_A": 19.2, "surface_cell": {"a": 7.6, "b": 7.67, "gamma": 90.0}}}, "values": {"mean_surface_energy_J_per_m2": 1.31, "ionisation_energy_eV": [4.27, 6.73], "electron_affinity_eV": [1.71, 4.16], "ionisation_energy_hse06_eV": [4.91, 7.36], "electron_affinity_hse06_eV": [1.25, 3.7], "filled_surface_states_above_valence_top_eV": 1.02, "mean_tensile_surface_stress_averaged_over_directions_N_per_m": 1.6, "outer_atoms_move_out_from_slab_middle_A": [{"Ca": -0.2, "O": 0.02}, {"O": 0.06}]}, "ground_state": {"method": "r²SCAN", "program": "dft", "energy_above_hull_meV_per_atom": 12, "magnetic_order": "none"}, "notes_on_the_results": {"notes": ["Relaxed in a learned potential, the crystal itself gains a little by distorting, which may have lowered this surface energy by up to 0.09 J/m².", "The remaining notes are on the crystal's structure and ground state.", "The crystal lies 12 meV per atom above another structure of this formula, a measured one (COD 1567488) in space group Pnma."]}, "run_times": {"this_property": ["The learned potential PET-OMat, first guess at the structure, which DFT may not use (20 atoms): 7 s on 4 vCPUs (AMD EPYC).", "The learned potential PET-OMat, screening and relaxations of candidate slabs, 3 runs (at most 128 atoms): from 2.3 min (1 face) to 9.1 min (12 faces) on 16 vCPUs (AMD EPYC), summing to 14 min.", "r²SCAN single point, 9 runs (cell with vacuum): from 17 s (60 atoms, 9 k-points) to 32 s (100 atoms, 9 k-points) on 16 vCPUs (AMD EPYC), summing to 3.6 min.", "r²SCAN single point, 6 runs: from 10 s (20 atoms, 4×4×4 k-mesh) to 41 s (60 atoms, 4 k-points, cell with vacuum) on 4 vCPUs (AMD EPYC), summing to 2.3 min.", "r²SCAN relaxation in a fixed cell, 6 runs (9 k-points, cell with vacuum): from 14 s (40 atoms, 6 steps) to 44 s (100 atoms, 5 steps) on 16 vCPUs (AMD EPYC), summing to 2.8 min.", "r²SCAN single point with band energies, 3 runs (cell with vacuum): from 45 s (60 atoms, 12 k-points, bands at 22 k-points) to 75 s (100 atoms, 9 k-points, bands at 16 k-points) on 16 vCPUs (AMD EPYC), summing to 3.0 min.", "r²SCAN single point with band energies, 2 runs (20 atoms, bands at 1 k-point): 9 s (45 k-points) and 9 s (32 k-points) on 4 vCPUs (AMD EPYC).", "HSE06 single point with band energies (20 atoms, 45 k-points, bands at 2 k-points): 20 s on 16 vCPUs (AMD EPYC).", "HSE06 single point, 3 runs (cell with vacuum): from 4.5 min (40 atoms, 6 k-points) to 9.9 min (60 atoms, 4 k-points) on 16 vCPUs (AMD EPYC), summing to 22 min.", "Together these used 12 vCPU-hours.", "These runs were for 3 cuts of its faces together."]}}